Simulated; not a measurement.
{"formula": "Y4BiN3", "space_group": "P6_3/mmc", "property": "optical response and colour of a metal", "method": {"name": "r²SCAN", "program": "dft", "known_error": "In our tests on 21 metals, its reflectance near 633 nm missed the measured one by 4 percentage points in the median, but by 19 to 28 in copper, TiN and AuAl₂, and in an earlier test by 38 in VN."}, "notes": ["The spectrum is that of independent particles, without local fields or spin–orbit coupling. The free electrons' damping isn't calculated, but taken as 0.1 eV. The transitions between bands are smeared by 0.1 eV, and their lifetimes, which would smooth peaks and dips, are left out.", "A reflectance is a flat surface's at normal incidence, and the colour is that of its mirror reflection in daylight. They and ε are means over polarisations. The film is free-standing and has that mean ε, and the sunlight is AM1.5G. The sphere is far smaller than the wavelength, and a value for a range is a mean over photon energy. The dip is the lowest clear local minimum from 390 to 750 nm, and its place is only rough.", "The lowest plasmon is taken as the first energy at which ε₁ rises through zero with an ε₂ under 2, or under 5 if that zero is sharp. The strongest peak of energy loss can lie far higher. Over 8 eV ε₁ often grazes zero, so the plasmon can be many eV wide, and another zero could have counted. Its energy hasn't been tested against measurement."], "structure": {"cell": {"a": 3.542, "c": 26.281}, "sites": [["Y", "4e", 0, 0, 0.1545], ["Y", "4f", "1/3", "2/3", 0.0513], ["Bi", "2c", "1/3", "2/3", 0.25], ["N", "2a", 0, 0, 0], ["N", "4f", "1/3", "2/3", 0.6094]], "relaxed_in": "r²SCAN", "starting_structure": "a calculated one from the Open Quantum Materials Database"}, "values": {"unscreened_plasma_energy_of_free_electrons_eV": 4.34, "least_unscreened_plasma_energy_over_polarisations_eV": 2.05, "polarisation_of_plasmon_and_onset": "across c", "lowest_plasmon_eV": 12.93, "interband_onset_eV": null, "reflectance_percent": {"450 nm": 19, "550 nm": 39, "633 nm": 49, "650 nm": 51}, "permittivity_at_633_nm": {"ε1": -3.8, "ε2": 4.4}, "dip_in_reflectance": {"wavelength_nm": 460, "reflectance_percent": 17}, "interband_ε2": {"0.5 eV": 34, "0.75 eV": 31, "1 eV": 21, "1.25 eV": 16, "1.5 eV": 13, "2 eV": 4.0, "3 eV": 4.9, "5 eV": 6.5}, "plasmonic_quality_−ε1/ε2_at_633_nm": 0.86, "colour_CIELAB": {"L*": 68, "a*": 5, "b*": 27, "C*": 28}, "sunlight_absorbed_by_an_opaque_piece_percent": 47, "daylight_through_a_10_nm_film_percent": 70, "width_of_hyperbolic_range_eV": 0.1, "absorption_of_a_small_sphere_in_water_um2_per_um3": {"400 to 700 nm": 27, "700 to 1350 nm": 9.6}, "mean_interband_ε2_from_800_to_2500_nm": 23}, "ground_state": {"method": "r²SCAN", "program": "dft", "energy_above_hull_meV_per_atom": 136, "magnetic_order": "none"}, "notes_on_the_results": {"notes": ["The free electrons' plasma energy is 4.34 eV (5.1 across c and 2.0 along c). The plasmon is given for light polarised across c, where the crystal conducts best. That polarisation's ε₁ first rises through zero at 2.53 eV, but with an ε₂ of 2.8 that is too damped to count as a plasmon. With such a loss a zero counts only if its width is under a fifth of its energy, and this one's width is 0.55 eV. The lowest zero that is sharp, or has little loss, is the plasmon at 12.93 eV. By axis, the lowest plasmons are: none under 8 eV (a zero at 2.53 eV is too damped) across c and 1.85 eV (a zero at 0.26 eV is too damped) along c.", "Up to 8 eV, the mean ε₂ of the transitions between bands has local peaks of 35 at 0.6 eV and 7.7 at 4.5 eV. For light polarised across c, the ε₂ of the transitions between bands is already over 1 at 0.3 eV, the lowest energy that is looked at, so no onset is given. A clear window, in which it stays under 1 just above the plasmon, is looked for only where the plasmon lies under 5 eV.", "At 633 nm, by axis, ε is −6.5 + 5.3i across c and 1.7 + 2.7i along c. Depending on the polarisation, it reflects 66% across c and 14% along c, a contrast of 51 points by the unrounded values.", "Between 0.5 and 5 eV, a small sphere of it in water absorbs with its most prominent peak at 2.26 eV, where its cross-section for each volume is 48 μm² per μm³ and ε is −2.8 + 3.5i for the polarisation that absorbs most. The sphere's plasmon needs ε₁ near −3.5 and a small ε₂.", "From 2.06 eV to 2.16 eV the crystal is hyperbolic: ε₁ is negative for one polarisation and positive for another, and in both larger in size than ε₂. The loss matters least at 2.09 eV, where ε is −4.8 + 4.3i across c and 3.0 + 2.7i along c. Its lower end is set by the positive ε₁, and just beyond it ε is 2.6 + 2.7i along c. Its upper end is set by the negative ε₁, and just beyond it ε is −3.8 + 3.9i across c."]}, "run_times": {"this_property": ["r²SCAN single point with independent-particle optics (16 atoms, 288 k-points, 200 bands, k·p interpolation between the k-points): 3.9 min on 4 vCPUs (AMD EPYC)."]}}